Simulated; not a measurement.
{"title": "The resistivity that AuAl2's own point defects add", "method": "Plane-wave PAW DFT, at 570 eV with a Fermi–Dirac smearing of 0.1 eV. In a small cell of 81 sites, r²SCAN relaxed each defect from one or more shaken starts with no symmetry, and the lowest end was searched for lower electronic and magnetic states in each functional but LAK, which is run without spin, and only where r²SCAN finds no moment. A moment that gains under 0.01 eV is dropped. That form, and up to two within 0.2 eV of it, were then relaxed with their symmetry held in a large cell of 192 sites at the crystal's own lattice, which chose between them. The resistivity is that of a lone defect in the infinite metal, to all orders in the large cell's self-consistent potential (on 4×4×4 k-points), and is averaged over its equivalent sites and orientations. One at.% is one defect for each 100 of the crystal's atoms. PBEsol, RPBE and LAK take the same structure, scaled to their own volume of the crystal. It's the cold, dilute limit, with no phonons, clusters or Kondo effect, and with no spin–orbit coupling unless that is named.", "our tests": "In our r²SCAN tests on about ten symmetric defects in six good metals, a denser mesh or a smearing of 0.04 eV changed the resistivity by at most 2%, and a cell of half the size by at most 4% (or 5% for one very weak scatterer). On 28 impurities' places, about twice as many fresh starts of the same kinds found nothing lower by more than about 0.01 eV, but other kinds of start often did. The functionals' spread is no bound on the error.", "lab check": "This method passed its lab check on elemental metals. The main method differed from the measured residual resistivities of 67 solutes and vacancies, in 12 elemental metals, by 30% on average, where our limit for passing is 35%. The 6 vacancies were off by a factor of 1.6 on average (5 too high), and the 12 solutes in cobalt by a factor of 1.6 on average (11 too low). The worst was a magnetic solute, too low by a factor of 4.9 in r²SCAN, but within a quarter in three other functionals. The main method differed from 6 less certain values, among them Ru's only two, by a factor of 2.3 on average. We found no measurement for Rh, Ir or a compound.", "host": {"formula": "AuAl2", "structure": "fluorite", "space group": "Fm-3m (225)", "a, b and c in r²SCAN, Å": [6.012, 6.012, 6.012]}, "defects": [{"defect": "Al between the sites", "the added resistivity in the dilute limit, in µΩ·cm per at.%, as a mean over directions": {"r²SCAN": 2.16, "PBEsol": 2.04, "RPBE": 2.01, "LAK": 2.17}, "the methods' range, as % of their mean": 8, "that resistivity from the small cell, in r²SCAN": {"relaxed": 2.16, "relaxed, with spin–orbit coupling": 2.64}, "the relaxed defect, in r²SCAN": {"nearest atoms' distances from it, Å (and those of their sites in the perfect crystal)": ["8 Al at 2.74 (2.60)", "6 Au at 2.97 (3.01)"], "largest move of a host atom, Å": 0.14, "swelling of the crystal at a fixed number of sites, Å³, from the stress": 7.3, "Bader charge, e": 1.01, "host atoms' median Bader charges, e": {"Al": 1.91, "Au": -3.83}}, "search": {"starts": 1}, "doubts": ["Some of these results are doubtful; see the notes after them."], "notes_on_the_results": {"doubts": ["Spin–orbit coupling, which these values lack, raises the small cell's by 22%."]}}, {"defect": "Au between the sites", "the added resistivity in the dilute limit, in µΩ·cm per at.%, as a mean over directions": {"r²SCAN": 4.1, "PBEsol": 4.0, "RPBE": 3.76, "LAK": 3.86}, "the methods' range, as % of their mean": 9, "that resistivity from the small cell, in r²SCAN": {"relaxed": 4.0, "relaxed, with spin–orbit coupling": 5.78}, "the relaxed defect, in r²SCAN": {"nearest atoms' distances from it, Å (and those of their sites in the perfect crystal)": ["8 Al at 2.73 (2.60)", "6 Au at 3.05 (3.01)"], "largest move of a host atom, Å": 0.12, "swelling of the crystal at a fixed number of sites, Å³, from the stress": 11.1, "Bader charge, e": -1.5, "host atoms' median Bader charges, e": {"Al": 1.91, "Au": -3.83}}, "search": {"starts": 1}, "doubts": ["Some of these results are doubtful; see the notes after them."], "notes_on_the_results": {"doubts": ["Spin–orbit coupling, which these values lack, raises the small cell's by 45%."]}}, {"defect": "a vacancy on the Al site", "the added resistivity in the dilute limit, in µΩ·cm per at.%, as a mean over directions": {"r²SCAN": 10.4, "PBEsol": 9.6, "RPBE": 9.5, "LAK": 10.5}, "the methods' range, as % of their mean": 10, "that resistivity from the small cell, in r²SCAN": {"relaxed": 10.4, "with the host's atoms left on their sites": 10.8, "relaxed, with spin–orbit coupling": 13.9}, "the relaxed defect, in r²SCAN": {"nearest atoms' distances from the empty site, Å (and those of their sites in the perfect crystal)": ["4 Au at 2.61 (2.60)", "6 Al at 2.98 (3.01)"], "largest move of a host atom, Å": 0.03, "swelling of the crystal at a fixed number of sites, Å³, from the stress": -2.9}, "search": {"starts": 1}, "doubts": ["Some of these results are doubtful; see the notes after them."], "notes_on_the_results": {"doubts": ["Spin–orbit coupling, which these values lack, raises the small cell's by 34%."]}}, {"defect": "a vacancy on the Au site", "the added resistivity in the dilute limit, in µΩ·cm per at.%, as a mean over directions": {"r²SCAN": 6.66, "PBEsol": 6.25, "RPBE": 5.98, "LAK": 6.54}, "the methods' range, as % of their mean": 11, "that resistivity from the small cell, in r²SCAN": {"relaxed": 6.53, "with the host's atoms left on their sites": 9.08, "relaxed, with spin–orbit coupling": 8.96}, "the relaxed defect, in r²SCAN": {"nearest atoms' distances from the empty site, Å (and those of their sites in the perfect crystal)": ["8 Al at 2.49 (2.60)"], "largest move of a host atom, Å": 0.12, "swelling of the crystal at a fixed number of sites, Å³, from the stress": -10.0}, "search": {"starts": 1}, "doubts": ["Some of these results are doubtful; see the notes after them."], "notes_on_the_results": {"doubts": ["Spin–orbit coupling, which these values lack, raises the small cell's by 37%."]}}, {"defect": "Al on the Au site", "the added resistivity in the dilute limit, in µΩ·cm per at.%, as a mean over directions": {"r²SCAN": 2.38, "PBEsol": 2.25, "RPBE": 2.26, "LAK": 2.54}, "the methods' range, as % of their mean": 12, "that resistivity from the small cell, in r²SCAN": {"relaxed": 2.41, "with the host's atoms left on their sites": 3.22, "relaxed, with spin–orbit coupling": 3.16}, "the relaxed defect, in r²SCAN": {"nearest atoms' distances from it, Å (and those of their sites in the perfect crystal)": ["8 Al at 2.66 (2.60)"], "largest move of a host atom, Å": 0.05, "swelling of the crystal at a fixed number of sites, Å³, from the stress": 2.7}, "search": {"starts": 1}, "doubts": ["Some of these results are doubtful; see the notes after them."], "notes_on_the_results": {"doubts": ["Spin–orbit coupling, which these values lack, raises the small cell's by 31%."]}}, {"defect": "Au on the Al site", "the added resistivity in the dilute limit, in µΩ·cm per at.%, as a mean over directions": {"r²SCAN": 5.17, "PBEsol": 4.62, "RPBE": 4.5, "LAK": 5.31}, "the methods' range, as % of their mean": 17, "that resistivity from the small cell, in r²SCAN": {"relaxed": 5.38, "with the host's atoms left on their sites": 7.67, "relaxed, with spin–orbit coupling": 7.57}, "the relaxed defect, in r²SCAN": {"nearest atoms' distances from it, Å (and those of their sites in the perfect crystal)": ["4 Au at 2.77 (2.60)", "6 Al at 2.93 (3.01)"], "largest move of a host atom, Å": 0.17, "swelling of the crystal at a fixed number of sites, Å³, from the stress": 4.3, "Bader charge, e": -0.73, "host atoms' median Bader charges, e": {"Al": 1.91, "Au": -3.81}}, "search": {"starts": 1}, "doubts": ["Some of these results are doubtful; see the notes after them."], "notes_on_the_results": {"doubts": ["Spin–orbit coupling, which these values lack, raises the small cell's by 41%."]}}], "off its composition": {"about": "The host's chemical potentials are those of dilute vacancies and antisites (and of any self-interstitials that were calculated) at a low temperature. An excess is held by the commonest of them, as long as that has under 2% of its sites at 400 °C. Near that limit, or near a switch, several defects share it. In our tests the given value was then up to 45% off at that limit, and up to severalfold or more at a switch. No second phase is allowed for, so a real compound may not get that far off its composition.", "energies of formation at the exact composition, eV": {"Al between the sites": {"r²SCAN": 1.47, "PBEsol": 1.28, "RPBE": 1.39}, "Au between the sites": {"r²SCAN": 1.49, "PBEsol": 1.27, "RPBE": 1.32}, "a vacancy on the Al site": {"r²SCAN": 1.49, "PBEsol": 1.55, "RPBE": 1.15}, "a vacancy on the Au site": {"r²SCAN": 2.26, "PBEsol": 1.97, "RPBE": 1.87}, "Al on the Au site": {"r²SCAN": 1.39, "PBEsol": 1.27, "RPBE": 1.15}, "Au on the Al site": {"r²SCAN": 1.39, "PBEsol": 1.34, "RPBE": 1.15}}, "the switch for Au": "As the excess grows another defect takes it over, unless a second phase forms first. In equilibrium at 400 °C, with no vibrations, the fraction of their sites that each has at that switch is about 3e-09 in PBEsol. In r²SCAN and RPBE there's none while they're dilute.", "an excess of Au, below the switch": {"is held by": {"r²SCAN": "Au on the Al site", "PBEsol": "Au between the sites", "RPBE": "Au on the Al site"}, "added resistivity in the dilute limit, µΩ·cm for each at.% more Au": {"r²SCAN": 5.17, "PBEsol": 6.0, "RPBE": 4.5}}, "an excess of Au, above the switch": {"is held by": {"r²SCAN": "Au on the Al site", "PBEsol": "Au on the Al site", "RPBE": "Au on the Al site"}, "added resistivity in the dilute limit, µΩ·cm for each at.% more Au": {"r²SCAN": 5.17, "PBEsol": 4.62, "RPBE": 4.5}}, "an excess of Al": {"is held by": {"r²SCAN": "Al on the Au site", "PBEsol": "Al on the Au site", "RPBE": "Al on the Au site"}, "added resistivity in the dilute limit, µΩ·cm for each at.% more Al": {"r²SCAN": 2.38, "PBEsol": 2.25, "RPBE": 2.26}}}, "series": ["The resistivity of compounds for wiring that are off their composition", "The resistivity of self-interstitials in conductors for wiring", "The resistivity of vacancies in conductors for wiring", "The resistivity of antisites in conductors for wiring"], "structures, in r²SCAN": {"crystal": {"primitive vectors, Å": [[0.0, 3.0062, 3.0062], [3.0062, 0.0, 3.0062], [3.0062, 3.0062, 0.0]], "atoms, Å": ["Al 1.5031 1.5031 1.5031", "Al 4.5093 4.5093 4.5093", "Au 0 0 0"], "supercell, in primitive vectors": [[4, 0, 0], [0, 4, 0], [0, 0, 4]]}, "Al between the sites": {"place in the crystal, Å": [3.006, 3.006, 3.006], "nearest atoms, from there": ["Al 0 0 0", "Al -1.583 -1.583 -1.583", "Al 1.583 1.583 1.583", "Al 1.583 1.583 -1.583", "Al -1.583 -1.583 1.583", "Al 1.583 -1.583 1.583", "Al -1.583 1.583 -1.583", "Al -1.583 1.583 1.583", "Al 1.583 -1.583 -1.583", "Au 0 0 -2.973", "Au 0 -2.973 0", "Au 2.973 0 0", "Au -2.973 0 0", "Au 0 2.973 0", "Au 0 0 2.973"]}, "Au between the sites": {"place in the crystal, Å": [3.006, 3.006, 3.006], "nearest atoms, from there": ["Au 0 0 0", "Al -1.574 -1.574 -1.574", "Al 1.574 1.574 1.574", "Al 1.574 1.574 -1.574", "Al -1.574 -1.574 1.574", "Al 1.574 -1.574 1.574", "Al -1.574 1.574 -1.574", "Al -1.574 1.574 1.574", "Al 1.574 -1.574 -1.574", "Au 0 0 -3.05", "Au 0 -3.05 0", "Au 3.05 0 0", "Au -3.05 0 0", "Au 0 3.05 0", "Au 0 0 3.05"]}, "a vacancy on the Al site": {"place in the crystal, Å": [1.503, 1.503, 1.503], "nearest atoms, from there": ["Au -1.508 -1.508 -1.508", "Au 1.508 1.508 -1.508", "Au 1.508 -1.508 1.508", "Au -1.508 1.508 1.508", "Al 0 0 2.98", "Al 0 2.98 0", "Al -2.98 0 0", "Al 2.98 0 0", "Al 0 -2.98 0", "Al 0 0 -2.98", "Al 2.993 2.993 0.013", "Al -2.993 -2.993 0.013", "Al 2.993 0.013 2.993", "Al -0.013 -2.993 2.993", "Al -2.993 0.013 -2.993", "Al -0.013 2.993 -2.993", "Al 0.013 2.993 2.993", "Al -2.993 -0.013 2.993", "Al -2.993 2.993 -0.013", "Al 0.013 -2.993 -2.993", "Al 2.993 -0.013 -2.993", "Al 2.993 -2.993 -0.013"]}, "a vacancy on the Au site": {"place in the crystal, Å": [0.0, 0.0, 0.0], "nearest atoms, from there": ["Al 1.436 1.436 1.436", "Al -1.436 -1.436 1.436", "Al -1.436 1.436 -1.436", "Al -1.436 1.436 1.436", "Al 1.436 -1.436 -1.436", "Al 1.436 -1.436 1.436", "Al 1.436 1.436 -1.436", "Al -1.436 -1.436 -1.436", "Au 2.98 2.98 0", "Au -2.98 -2.98 0", "Au 2.98 0 2.98", "Au 0 -2.98 2.98", "Au -2.98 0 -2.98", "Au 0 2.98 -2.98", "Au 0 2.98 2.98", "Au -2.98 0 2.98", "Au -2.98 2.98 0", "Au 0 -2.98 -2.98", "Au 2.98 0 -2.98", "Au 2.98 -2.98 0"]}, "Al on the Au site": {"place in the crystal, Å": [0.0, 0.0, 0.0], "nearest atoms, from there": ["Al 0 0 0", "Al 1.533 1.533 1.533", "Al -1.533 -1.533 1.533", "Al -1.533 1.533 -1.533", "Al -1.533 1.533 1.533", "Al 1.533 -1.533 -1.533", "Al 1.533 -1.533 1.533", "Al 1.533 1.533 -1.533", "Al -1.533 -1.533 -1.533", "Au 3.007 3.007 0", "Au -3.007 -3.007 0", "Au 3.007 0 3.007", "Au 0 -3.007 3.007", "Au -3.007 0 -3.007", "Au 0 3.007 -3.007", "Au 0 3.007 3.007", "Au -3.007 0 3.007", "Au -3.007 3.007 0", "Au 0 -3.007 -3.007", "Au 3.007 0 -3.007", "Au 3.007 -3.007 0"]}, "Au on the Al site": {"place in the crystal, Å": [1.503, 1.503, 1.503], "nearest atoms, from there": ["Au 0 0 0", "Au -1.599 -1.599 -1.599", "Au 1.599 1.599 -1.599", "Au 1.599 -1.599 1.599", "Au -1.599 1.599 1.599", "Al 0 0 2.928", "Al 0 2.928 0", "Al -2.928 0 0", "Al 2.928 0 0", "Al 0 -2.928 0", "Al 0 0 -2.928", "Al 3.027 3.027 0.006", "Al -3.027 -3.027 0.006", "Al 3.027 0.006 3.027", "Al -0.006 -3.027 3.027", "Al -3.027 0.006 -3.027", "Al -0.006 3.027 -3.027", "Al 0.006 3.027 3.027", "Al -3.027 -0.006 3.027", "Al -3.027 3.027 -0.006", "Al 0.006 -3.027 -3.027", "Al 3.027 -0.006 -3.027", "Al 3.027 -3.027 -0.006"]}}, "run_times": ["r²SCAN relaxation of the perfect crystal (3 atoms): 7 s on 8 vCPUs (Intel Xeon).", "r²SCAN relaxations from several starts, without symmetry, in the DFT code, 6 runs (80 to 82 atoms): 418 to 508 s each on 16 vCPUs (AMD EPYC).", "r²SCAN search for lower electronic states in the DFT code, 6 runs (80 to 82 atoms): 261 to 460 s each on 16 vCPUs (AMD EPYC, Intel Xeon).", "PBEsol stresses of the perfect crystal, for its volume, in the DFT code (3 atoms): 10 s on 8 vCPUs (AMD EPYC).", "PBEsol search for lower electronic states in the DFT code, 6 runs (80 to 82 atoms): 112 to 135 s each on 16 vCPUs (AMD EPYC, Intel Xeon).", "RPBE stresses of the perfect crystal, for its volume, in the DFT code (3 atoms): 10 s on 8 vCPUs (AMD EPYC).", "RPBE search for lower electronic states in the DFT code, 6 runs (80 to 82 atoms): 95 to 181 s each on 16 vCPUs (AMD EPYC).", "r²SCAN relaxation, 6 runs (191 to 193 atoms): 72 to 161 s each on 16 vCPUs (AMD EPYC, Intel Xeon).", "r²SCAN residual resistivity in the DFT code, 16 runs (80 to 193 atoms): 55 to 445 s each on 16 vCPUs (AMD EPYC, Intel Xeon).", "PBEsol residual resistivity in the DFT code, 6 runs (191 to 193 atoms): 181 to 399 s each on 16 vCPUs (AMD EPYC).", "RPBE residual resistivity in the DFT code, 6 runs (191 to 193 atoms): 190 to 314 s each on 16 vCPUs (AMD EPYC).", "LAK stresses of the perfect crystal, for its volume, in the DFT code (3 atoms): 8 s on 8 vCPUs (AMD EPYC).", "LAK residual resistivity in the DFT code, 6 runs (191 to 193 atoms): 241 to 410 s each on 16 vCPUs (AMD EPYC).", "r²SCAN+SOC residual resistivity in the DFT code, 6 runs (80 to 82 atoms): 345 to 723 s each on 16 vCPUs (AMD EPYC).", "r²SCAN single point on the perfect supercell in the DFT code, 2 runs (81 to 192 atoms): 22 to 43 s each on 16 vCPUs (Intel Xeon).", "PBEsol single point on the perfect supercell in the DFT code (192 atoms): 36 s on 16 vCPUs (AMD EPYC).", "RPBE single point on the perfect supercell in the DFT code (192 atoms): 33 s on 16 vCPUs (AMD EPYC).", "r²SCAN stresses of the perfect crystal, for its volume, in the DFT code (3 atoms): 8 s on 8 vCPUs (AMD EPYC)."]}